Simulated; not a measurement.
{"material": "amorphous SiO₂/largely crystalline HfO₂ with an oxide layer of 50% Na and 50% Nb", "family": "dipole layers between amorphous silica and largely crystalline hafnia", "design": {"dopant": "Na", "codopant": "Nb", "share": 50}, "added_cations_1e14_per_cm2": {"Na": 3.63, "Nb": 3.63}, "method": "Learned potentials made this structure. NEP89 quenched the two films, and PET-MAD relaxed them, and then, with every mass set to 25 u, melted the middle of the stack at 5000 K, held it at 3200 K for 4.5 ps, cooled it to 1400 K in 9 ps and then to 100 K, and relaxed it. r²SCAN at 500 eV (PAW, Γ point, dipole correction) then relaxed it for up to 12 steps, towards 0.12 eV/Å. Atoms tagged 0 stayed where the potentials put them, and those tagged 2 moved as one body. The undoped stacks' and crystalline oxides' values were calculated beforehand in the DFT code, with the same PAW files. A threshold shift is the vacuum step of a blank, which is the same stack with a layer of HfO₂, less this stack's.", "check_against_measurements": "This method missed its check: for six elements, differences between mean shifts were 0.32 V off, where 0.25 was allowed and predicting no change gives 0.44. That supports a large change's direction, and not its size. The other quantities are unchecked. No measured shift was compared for Na. No measured shift was compared for Nb.", "limits": "There is no silicon channel, gate metal or fixed charge, and the layer was put at the interface by hand. The potentials have no explicit long-range electrostatics. PET-MAD's energies favour large dipoles more than r²SCAN's do, so it probably exaggerates differences between layers. The slab's free faces can set its gap. The melt's height is fixed by an assumed volume for each oxide, which the added thickness mostly repeats.", "note": "This is one small glass. Its step scatters from glass to glass by 0.6 to 1.2 V, depending on the layer, so only the mean of many is a prediction. A state's shares are as the DFT code divides it among the atoms, and another division would give other shares.", "zero_of_the_shifts": "The blank only adds HfO₂ to HfO₂, which should shift nothing, yet its vacuum step lies 0.26 ± 0.05 V from that of the stack with no layer, for an unknown cause. So the zero of these shifts is unsure by about that much, and those from the blank were mostly more negative than the measured ones.", "threshold_shift_of_all_cells_V": {"mean": -1.181, "standard_error": 0.086, "cells": 126, "mean_from_the_stack_with_no_layer": -0.92}, "r2SCAN": {"vacuum_step_hafnia_less_silica_eV": -1.144, "slab_gap_eV": 3.232, "highest_filled_state_shares": {"O": 0.94, "Si": 0.04, "Hf": 0.01, "Nb": 0.0, "Na": 0.01}, "lowest_empty_state_shares": {"O": 0.33, "Si": 0.01, "Hf": 0.03, "Nb": 0.63, "Na": 0.0}, "threshold_shift_V": 0.041, "largest_force_left_eV_per_angstrom": 0.091, "dopants": {"Na": {"effective_coordination_number": 3.85, "oxygen_bond_angstrom": 2.329, "share_of_its_oxygens_on_Si": 0.29, "share_of_its_oxygens_on_Hf": 0.65}, "Nb": {"effective_coordination_number": 4.71, "oxygen_bond_angstrom": 1.925, "share_of_its_oxygens_on_Si": 0.17, "share_of_its_oxygens_on_Hf": 0.78}}, "Si_O_Si_bridges": 45, "oxygens_on_one_Si": 6, "O_O_bonds": 0}, "structure_from_the_learned_potentials": {"cell_angstrom": [10.5, 10.5, 29.0], "elements": "O Si O Si O O Si Si O Si O Si O O O O Si O O O O Si Si O O O Si O O O O O Si O O O O Si O O O O Si O O Si Si Si O O O Si O O Si O O O O O O Si Si O O O O O Si Si Si Si O O O O O Hf O Hf O Hf O O O O Hf O O O Hf O O O Hf Hf O O O O O Hf O O O Hf O O O O O Hf Hf Hf Hf Hf Hf O O Hf O O O O Hf Hf O Hf O O Hf O Hf O O O O Hf Hf Hf O O O O O O Nb O O Nb Na Na Nb O O Na O O Nb O O O Na O", "tags": "11000111100000111010100001100110101010001001010000001100100111111111110012121112111122121221121111122122122212211212212221221212222211112212121111111111111111111111", "positions_angstrom": [[2.616, 0.188, 13.063], [6.958, 2.459, 11.156], [5.775, 4.204, 5.501], [0.482, 7.724, 6.144], [7.397, 4.171, 7.511], [2.697, 3.574, 9.87], [5.444, 0.029, 10.771], [3.369, 9.318, 12.533], [6.624, 3.824, 11.902], [7.151, 4.893, 6.064], [1.87, 5.605, 8.379], [2.647, 4.184, 8.39], [4.549, 8.046, 6.402], [10.038, 4.964, 7.375], [7.058, 2.716, 9.581], [5.981, 6.164, 11.176], [5.921, 7.051, 9.84], [0.224, 9.252, 5.6], [7.428, 7.704, 9.741], [6.677, 8.81, 7.515], [5.726, 1.477, 11.411], [1.114, 0.074, 6.052], [10.056, 5.0, 5.744], [2.691, 8.866, 8.305], [0.391, 0.531, 7.42], [1.426, 5.078, 11.685], [2.62, 3.973, 11.424], [0.072, 7.45, 7.72], [1.223, 1.496, 5.271], [10.189, 5.879, 9.894], [0.331, 1.094, 12.092], [8.544, 4.627, 5.24], [3.441, 9.089, 9.723], [0.797, 4.043, 5.264], [0.97, 1.952, 14.419], [3.434, 2.932, 5.555], [6.789, 10.14, 9.894], [5.918, 7.465, 7.033], [4.088, 4.281, 7.654], [10.306, 6.548, 5.262], [3.245, 8.097, 13.504], [8.363, 1.619, 7.605], [0.286, 5.98, 8.4], [10.285, 3.346, 10.701], [2.669, 10.062, 6.106], [5.517, 4.962, 12.146], [9.507, 0.617, 8.228], [7.537, 9.067, 8.86], [5.611, 6.534, 8.325], [2.092, 7.518, 6.092], [8.942, 9.605, 8.333], [4.738, 3.371, 6.458], [8.355, 1.892, 11.738], [9.855, 1.036, 9.722], [7.131, 2.637, 7.995], [1.788, 3.089, 7.517], [7.155, 3.08, 14.822], [5.706, 2.26, 7.228], [6.842, 6.506, 6.096], [5.496, 5.067, 13.756], [4.184, 0.047, 9.724], [9.834, 1.839, 11.086], [5.701, 3.902, 14.901], [4.675, 8.063, 9.975], [3.997, 4.688, 11.742], [2.544, 8.97, 11.074], [4.922, 9.684, 12.072], [2.398, 2.693, 12.343], [1.625, 1.438, 13.006], [10.366, 4.885, 11.168], [1.808, 2.898, 5.88], [3.081, 8.616, 6.74], [2.786, 0.348, 15.88], [2.141, 9.163, 23.756], [5.632, 1.335, 16.674], [5.641, 9.161, 23.752], [3.666, 0.657, 18.083], [0.21, 6.989, 19.662], [0.513, 0.698, 17.855], [3.892, 2.763, 23.318], [2.227, 3.024, 19.744], [3.987, 1.776, 19.69], [9.345, 1.235, 16.006], [0.763, 8.664, 18.736], [3.894, 4.233, 21.927], [7.394, 4.232, 21.936], [5.77, 4.354, 18.284], [2.15, 6.72, 23.701], [3.445, 8.426, 18.392], [0.391, 4.236, 21.94], [7.391, 2.759, 23.323], [1.852, 5.776, 16.679], [4.054, 3.119, 17.963], [9.141, 6.719, 23.708], [4.07, 7.015, 19.593], [0.538, 1.816, 19.665], [5.778, 2.906, 19.758], [5.81, 8.044, 19.412], [2.014, 5.929, 19.842], [2.145, 3.912, 23.748], [7.395, 1.506, 21.737], [8.969, 5.092, 14.317], [3.9, 6.761, 21.742], [0.384, 1.51, 21.742], [7.711, 0.312, 17.878], [5.644, 5.35, 22.224], [0.389, 9.481, 21.942], [7.394, 6.759, 21.746], [10.487, 6.461, 14.635], [3.89, 9.481, 21.936], [9.139, 3.91, 23.756], [9.054, 4.318, 18.42], [2.377, 4.398, 18.094], [3.893, 8.012, 23.329], [2.206, 9.776, 17.7], [0.391, 8.014, 23.336], [9.141, 5.351, 22.232], [2.096, 0.434, 20.107], [5.643, 1.467, 23.688], [7.392, 8.011, 23.332], [3.89, 1.506, 21.736], [9.253, 0.344, 20.038], [7.394, 9.478, 21.938], [5.643, 6.717, 23.702], [9.419, 9.712, 18.231], [0.39, 2.763, 23.326], [5.675, 0.446, 20.099], [5.642, 0.095, 22.219], [0.394, 6.762, 21.75], [9.139, 9.162, 23.76], [2.14, 0.098, 22.225], [5.639, 3.909, 23.749], [7.34, 6.909, 19.693], [9.134, 2.869, 19.847], [9.733, 3.918, 15.874], [9.164, 5.57, 20.14], [2.14, 1.471, 23.693], [9.14, 0.099, 22.226], [7.41, 1.624, 19.557], [2.144, 5.352, 22.226], [4.061, 5.603, 18.216], [9.138, 1.468, 23.699], [7.426, 5.622, 18.164], [5.683, 5.573, 20.129], [5.579, 4.627, 16.301], [9.496, 8.438, 16.66], [0.472, 7.101, 16.329], [10.214, 6.077, 17.936], [7.181, 0.022, 14.876], [0.292, 2.406, 16.142], [7.955, 8.417, 14.927], [1.39, 7.148, 12.779], [3.785, 1.801, 16.305], [7.706, 6.272, 14.812], [2.186, 2.969, 16.482], [5.521, 9.79, 18.119], [7.524, 3.03, 17.865], [9.353, 5.211, 12.345], [7.384, 1.374, 15.945], [4.492, 2.781, 14.775], [8.889, 8.172, 19.481], [1.717, 8.446, 16.165], [3.67, 6.951, 15.41], [0.354, 3.338, 18.056]]}, "structure_after_r2SCAN": {"cell_angstrom": [10.5, 10.5, 29.0], "elements": "O Si O Si O O Si Si O Si O Si O O O O Si O O O O Si Si O O O Si O O O O O Si O O O O Si O O O O Si O O Si Si Si O O O Si O O Si O O O O O O Si Si O O O O O Si Si Si Si O O O O O Hf O Hf O Hf O O O O Hf O O O Hf O O O Hf Hf O O O O O Hf O O O Hf O O O O O Hf Hf Hf Hf Hf Hf O O Hf O O O O Hf Hf O Hf O O Hf O Hf O O O O Hf Hf Hf O O O O O O Nb O O Nb Na Na Nb O O Na O O Nb O O O Na O", "tags": "11000111100000111010100001100110101010001001010000001100100111111111110012121112111122121221121111122122122212211212212221221212222211112212121111111111111111111111", "positions_angstrom": [[2.57, 0.153, 13.109], [6.959, 2.481, 11.151], [5.775, 4.204, 5.501], [0.482, 7.724, 6.144], [7.397, 4.171, 7.511], [2.873, 3.658, 9.885], [5.436, 0.085, 10.715], [3.397, 9.357, 12.52], [6.668, 3.812, 11.979], [7.151, 4.893, 6.064], [1.87, 5.605, 8.379], [2.647, 4.184, 8.39], [4.549, 8.046, 6.402], [10.038, 4.964, 7.375], [7.09, 2.775, 9.58], [5.966, 6.063, 11.014], [5.922, 7.074, 9.808], [0.224, 9.252, 5.6], [7.432, 7.717, 9.746], [6.677, 8.81, 7.515], [5.676, 1.55, 11.322], [1.114, 0.074, 6.052], [10.056, 5.0, 5.744], [2.691, 8.866, 8.305], [0.391, 0.531, 7.42], [1.535, 5.049, 11.664], [2.758, 3.976, 11.456], [0.072, 7.45, 7.72], [1.223, 1.496, 5.271], [10.229, 5.877, 9.906], [0.305, 1.203, 12.222], [8.544, 4.627, 5.24], [3.449, 9.113, 9.711], [0.797, 4.043, 5.264], [1.292, 2.15, 14.483], [3.434, 2.932, 5.555], [6.787, 10.165, 9.864], [5.918, 7.465, 7.033], [4.088, 4.281, 7.654], [10.306, 6.548, 5.262], [3.384, 8.105, 13.453], [8.363, 1.619, 7.605], [0.286, 5.98, 8.4], [10.196, 3.404, 10.827], [2.669, 10.062, 6.106], [5.632, 5.024, 12.17], [9.507, 0.617, 8.228], [7.537, 9.067, 8.86], [5.611, 6.534, 8.325], [2.092, 7.518, 6.092], [8.942, 9.605, 8.333], [4.738, 3.371, 6.458], [8.314, 1.805, 11.71], [9.902, 1.083, 9.723], [7.131, 2.637, 7.995], [1.788, 3.089, 7.517], [7.815, 3.884, 14.868], [5.706, 2.26, 7.228], [6.842, 6.506, 6.096], [5.937, 5.574, 13.654], [4.186, 0.068, 9.662], [9.82, 1.855, 11.124], [6.297, 4.577, 14.908], [4.685, 8.088, 9.975], [4.073, 4.666, 12.038], [2.562, 9.01, 11.067], [4.924, 9.774, 12.034], [2.506, 2.614, 12.233], [1.689, 1.485, 13.039], [10.445, 4.942, 11.22], [1.808, 2.898, 5.88], [3.081, 8.616, 6.74], [3.54, 0.961, 15.792], [2.822, 9.996, 23.765], [6.304, 1.972, 16.694], [6.322, 9.994, 23.76], [4.287, 1.342, 18.073], [0.875, 7.791, 19.648], [1.35, 1.44, 17.849], [4.573, 3.597, 23.327], [2.904, 3.814, 19.732], [4.61, 2.506, 19.675], [9.95, 1.732, 16.461], [1.427, 9.465, 18.725], [4.575, 5.066, 21.936], [8.074, 5.065, 21.945], [6.411, 5.109, 18.272], [2.831, 7.553, 23.709], [4.116, 9.116, 18.383], [1.072, 5.069, 21.948], [8.071, 3.592, 23.331], [2.492, 6.394, 16.582], [4.684, 3.807, 17.89], [9.821, 7.552, 23.716], [4.726, 7.717, 19.603], [1.215, 2.569, 19.677], [6.408, 3.668, 19.712], [6.462, 8.773, 19.416], [2.683, 6.748, 19.861], [2.826, 4.745, 23.756], [8.076, 2.34, 21.745], [9.345, 5.608, 14.435], [4.58, 7.595, 21.75], [1.064, 2.343, 21.75], [8.241, 0.981, 18.005], [6.325, 6.184, 22.233], [1.07, 10.315, 21.951], [8.075, 7.593, 21.754], [10.922, 6.978, 14.697], [4.57, 10.314, 21.944], [9.82, 4.744, 23.764], [9.724, 5.049, 18.459], [3.018, 5.078, 18.028], [4.573, 8.846, 23.337], [2.895, 10.392, 17.598], [1.072, 8.848, 23.344], [9.822, 6.185, 22.24], [2.791, 1.264, 20.163], [6.323, 2.301, 23.697], [8.072, 8.845, 23.341], [4.571, 2.34, 21.745], [9.989, 1.142, 19.983], [8.074, 10.312, 21.946], [6.323, 7.55, 23.71], [10.085, 10.532, 18.125], [1.07, 3.597, 23.335], [6.319, 1.229, 20.122], [6.323, 0.928, 22.228], [1.074, 7.595, 21.759], [9.82, 9.996, 23.769], [2.82, 0.932, 22.233], [6.319, 4.743, 23.757], [8.018, 7.685, 19.68], [9.777, 3.659, 19.886], [10.338, 4.373, 15.847], [9.842, 6.376, 20.14], [2.82, 2.305, 23.701], [9.82, 0.932, 22.234], [8.049, 2.373, 19.57], [2.825, 6.185, 22.234], [4.686, 6.287, 18.236], [9.818, 2.302, 23.708], [8.088, 6.338, 18.166], [6.353, 6.33, 20.123], [6.109, 5.372, 16.262], [10.191, 9.141, 16.632], [1.105, 7.743, 16.269], [10.923, 6.796, 17.932], [7.978, 0.805, 14.916], [0.937, 2.917, 16.206], [8.598, 9.055, 14.932], [1.613, 7.092, 12.71], [4.446, 2.437, 16.303], [8.14, 6.886, 14.842], [2.779, 3.568, 16.377], [6.156, 10.508, 18.173], [8.185, 3.743, 17.853], [9.599, 5.483, 12.452], [8.051, 2.116, 16.052], [5.185, 3.374, 14.784], [9.54, 8.951, 19.378], [2.37, 9.072, 16.107], [4.363, 7.176, 15.243], [1.006, 4.045, 18.069]]}, "run_times": ["melt and quench of 2 cells with the learned potential PET-MAD, 64 runs (164 atoms): 2,143 to 8,063 s each on 4 vCPUs (AMD EPYC, Intel Xeon).", "r²SCAN relaxation, 127 runs (164 atoms): 98 to 1,112 s each on 16 vCPUs (AMD EPYC, Intel Xeon).", "HSE06 single point, 3 runs (164 atoms): 463 to 929 s each on 16 vCPUs (AMD EPYC, Intel Xeon)."]}